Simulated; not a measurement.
{"series": "the vacancy at site 204 in a stack of SiO₂ on Si(001) (model 3), and in stacks of the same bonding, by the stack's biaxial strain", "what_changes": "the stack's biaxial strain", "about": "These values are gathered from the members' own records, and the series may have further members that aren't given here. A pair of members is compared in the methods that have both. The methods disagree on it if two put it in opposite orders, each by more than any stated margin, and it's otherwise too close to tell if one is within that margin. Signs are counted likewise. A percentage is null where the mean size is within the margin. Agreement between methods doesn't show that they're right.", "quantities": [{"quantity": "the formation energy of charge 0, in eV, with atoms exchanged with their elements", "methods_and_checks": [{"for": ["-1.5%: a vacancy of O, 2.7 Å into the amorphous SiO₂ from interface 1, squeezed Si(001) under SiO₂ (at O204, which was bonded to two Si), from the valence edge of Si"], "about": "Plane-wave PAW DFT, with waves that fade out about a cutoff of 510 eV and end at 561, the one k-point (¼, ¼, ¼) and 0.01 eV of Gaussian smearing. The meta-GGA r²SCAN and the screened hybrid HSE06 each relaxed all the atoms, at a fixed lattice. Each cell is a periodic stack of 200 to 350 atoms or so, and a charge's images are corrected for in a model of layered dielectrics. Each charge has the lowest form that a search found near that site with the charge kept at the defect. Where a level lies outside the stack's gap, one of its charges is only metastable, and may lie several eV over a form that gives its carrier to the bands. A layer's band edges are calculated apart, in the same functional on a k-mesh, and lined up by the potential at its inner atoms. They are the bulk material's, and lack a thin layer's confinement, though a monolayer's are those of the lone sheet. A crystal's have r²SCAN's shift from spin–orbit coupling, which nothing else has, and a glass's lie in the tails of its bands. Against 10 measured levels of dangling bonds at Si and SiC under SiO₂, HSE06 was 0.58 eV off on average (28% of the gap). That failed our check, as it did no better between like cases than predicting no change. On Si its +1/0 levels were on average 0.31 eV too low (28%), and its 0/−1 levels 0.13 eV too high (12%). On SiC those of a C adatom over a second-layer C, which may not be the measured centre, were 2.01 eV too high (62%). Against 46 measured levels of main-group defects in bulk crystals, placed in the middle of such stacks' channels, HSE06 gave a value for 43, and was 0.13 eV off on average (7% of the gap). That missed our marks, but beat predicting no change between like cases. Against 24 measured levels of transition metals placed likewise, HSE06 was 0.18 eV off on average (13% of the gap). That passed our check. Against 9 measured levels in insulators, which are less surely assigned, HSE06 gave a value for 7, and was 0.54 eV off on average (8% of the insulator's calculated gap), mostly too low. That missed our marks, but beat predicting no change between like cases. Against 36 measured valence offsets at insulators, HSE06 was 0.73 eV off on average (36% of their size), mostly too low. That missed our marks, but beat predicting no change between like cases. HSE06's isotropic hyperfine couplings were a median of 22% from 9 measured ones. That missed our marks, but beat predicting no change between like cases. On SiO₂ on squeezed Si(001): The disorder of so small a cell leaves a built-in field of about 0.5 V/nm in the film, in HSE06, which shifts its levels with depth."}, {"for": ["0%: a vacancy of O, 2.7 Å into the amorphous SiO₂ from interface 1, Si(001) under SiO₂ (at O204, which was bonded to two Si), from the valence edge of Si"], "about": "Plane-wave PAW DFT, with waves that fade out about a cutoff of 510 eV and end at 561, the one k-point (¼, ¼, ¼) and 0.01 eV of Gaussian smearing. The meta-GGA r²SCAN and the screened hybrid HSE06 each relaxed all the atoms, at a fixed lattice. Each cell is a periodic stack of 200 to 350 atoms or so, and a charge's images are corrected for in a model of layered dielectrics. Each charge has the lowest form that a search found near that site with the charge kept at the defect. Where a level lies outside the stack's gap, one of its charges is only metastable, and may lie several eV over a form that gives its carrier to the bands. A layer's band edges are calculated apart, in the same functional on a k-mesh, and lined up by the potential at its inner atoms. They are the bulk material's, and lack a thin layer's confinement, though a monolayer's are those of the lone sheet. A crystal's have r²SCAN's shift from spin–orbit coupling, which nothing else has, and a glass's lie in the tails of its bands. Against 10 measured levels of dangling bonds at Si and SiC under SiO₂, HSE06 was 0.58 eV off on average (28% of the gap). That failed our check, as it did no better between like cases than predicting no change. On Si its +1/0 levels were on average 0.31 eV too low (28%), and its 0/−1 levels 0.13 eV too high (12%). On SiC those of a C adatom over a second-layer C, which may not be the measured centre, were 2.01 eV too high (62%). Against 46 measured levels of main-group defects in bulk crystals, placed in the middle of such stacks' channels, HSE06 gave a value for 43, and was 0.13 eV off on average (7% of the gap). That missed our marks, but beat predicting no change between like cases. Against 24 measured levels of transition metals placed likewise, HSE06 was 0.18 eV off on average (13% of the gap). That passed our check. Against 9 measured levels in insulators, which are less surely assigned, HSE06 gave a value for 7, and was 0.54 eV off on average (8% of the insulator's calculated gap), mostly too low. That missed our marks, but beat predicting no change between like cases. Against 36 measured valence offsets at insulators, HSE06 was 0.73 eV off on average (36% of their size), mostly too low. That missed our marks, but beat predicting no change between like cases. HSE06's isotropic hyperfine couplings were a median of 22% from 9 measured ones. That missed our marks, but beat predicting no change between like cases. On SiO₂ on Si(001) (model 3): The disorder of so small a cell leaves a built-in field of about 0.5 V/nm in the film, in HSE06, which shifts its levels with depth."}, {"for": ["+1.5%: a vacancy of O, 2.7 Å into the amorphous SiO₂ from interface 1, stretched Si(001) under SiO₂ (at O204, which was bonded to two Si), from the valence edge of Si"], "about": "Plane-wave PAW DFT, with waves that fade out about a cutoff of 510 eV and end at 561, the one k-point (¼, ¼, ¼) and 0.01 eV of Gaussian smearing. The meta-GGA r²SCAN and the screened hybrid HSE06 each relaxed all the atoms, at a fixed lattice. Each cell is a periodic stack of 200 to 350 atoms or so, and a charge's images are corrected for in a model of layered dielectrics. Each charge has the lowest form that a search found near that site with the charge kept at the defect. Where a level lies outside the stack's gap, one of its charges is only metastable, and may lie several eV over a form that gives its carrier to the bands. A layer's band edges are calculated apart, in the same functional on a k-mesh, and lined up by the potential at its inner atoms. They are the bulk material's, and lack a thin layer's confinement, though a monolayer's are those of the lone sheet. A crystal's have r²SCAN's shift from spin–orbit coupling, which nothing else has, and a glass's lie in the tails of its bands. Against 10 measured levels of dangling bonds at Si and SiC under SiO₂, HSE06 was 0.58 eV off on average (28% of the gap). That failed our check, as it did no better between like cases than predicting no change. On Si its +1/0 levels were on average 0.31 eV too low (28%), and its 0/−1 levels 0.13 eV too high (12%). On SiC those of a C adatom over a second-layer C, which may not be the measured centre, were 2.01 eV too high (62%). Against 46 measured levels of main-group defects in bulk crystals, placed in the middle of such stacks' channels, HSE06 gave a value for 43, and was 0.13 eV off on average (7% of the gap). That missed our marks, but beat predicting no change between like cases. Against 24 measured levels of transition metals placed likewise, HSE06 was 0.18 eV off on average (13% of the gap). That passed our check. Against 9 measured levels in insulators, which are less surely assigned, HSE06 gave a value for 7, and was 0.54 eV off on average (8% of the insulator's calculated gap), mostly too low. That missed our marks, but beat predicting no change between like cases. Against 36 measured valence offsets at insulators, HSE06 was 0.73 eV off on average (36% of their size), mostly too low. That missed our marks, but beat predicting no change between like cases. HSE06's isotropic hyperfine couplings were a median of 22% from 9 measured ones. That missed our marks, but beat predicting no change between like cases. On SiO₂ on stretched Si(001): The disorder of so small a cell leaves a built-in field of about 0.5 V/nm in the film, in HSE06, which shifts its levels with depth."}], "members": [{"member": "-1.5%: a vacancy of O, 2.7 Å into the amorphous SiO₂ from interface 1, squeezed Si(001) under SiO₂ (at O204, which was bonded to two Si), from the valence edge of Si", "HSE06": 5.36, "HISS": 5.8, "r²SCAN": 5.51}, {"member": "0%: a vacancy of O, 2.7 Å into the amorphous SiO₂ from interface 1, Si(001) under SiO₂ (at O204, which was bonded to two Si), from the valence edge of Si", "note": "A cell of twice the area moves HSE06's energy of charge +2 by +0.19 eV, so the values aren't converged to better than that.", "HSE06": 5.46, "HISS": 5.89, "r²SCAN": 5.62}, {"member": "+1.5%: a vacancy of O, 2.7 Å into the amorphous SiO₂ from interface 1, stretched Si(001) under SiO₂ (at O204, which was bonded to two Si), from the valence edge of Si", "note": "In charge +1 the atoms ended in different forms in HSE06 and r²SCAN, so part of their difference is one of structure. A cell of twice the area moves HSE06's energy of charge +2 by +0.17 eV, so the values aren't converged to better than that.", "HSE06": 5.55, "HISS": 5.98, "r²SCAN": 5.7}], "agreement": {"margin": 0.05, "all methods": {"on_each_member's_sign": {"agree": 3, "disagree": 0}, "on_each_pair's_order": {"agree": 3, "disagree": 0}}, "HISS against HSE06": {"on_each_member's_sign": {"agree": 3, "disagree": 0}, "on_each_pair's_order": {"agree": 3, "disagree": 0}, "mean_difference": 0.433, "mean_absolute_difference_as_percent_of_the_mean_size": 7.9, "mean_absolute_difference_in_changes_between_members_as_percent_of_their_mean_size": 5.3}, "r²SCAN against HSE06": {"on_each_member's_sign": {"agree": 3, "disagree": 0}, "on_each_pair's_order": {"agree": 3, "disagree": 0}, "mean_difference": 0.153, "mean_absolute_difference_as_percent_of_the_mean_size": 2.8, "mean_absolute_difference_in_changes_between_members_as_percent_of_their_mean_size": 5.3}}}, {"quantity": "the level +2/+1, in eV over the valence edge that each member names", "methods_and_checks": [{"for": ["0%: a vacancy of O, 2.7 Å into the amorphous SiO₂ from interface 1, Si(001) under SiO₂ (at O204, which was bonded to two Si), from the valence edge of Si"], "about": "Plane-wave PAW DFT, with waves that fade out about a cutoff of 510 eV and end at 561, the one k-point (¼, ¼, ¼) and 0.01 eV of Gaussian smearing. The meta-GGA r²SCAN and the screened hybrid HSE06 each relaxed all the atoms, at a fixed lattice. Each cell is a periodic stack of 200 to 350 atoms or so, and a charge's images are corrected for in a model of layered dielectrics. Each charge has the lowest form that a search found near that site with the charge kept at the defect. Where a level lies outside the stack's gap, one of its charges is only metastable, and may lie several eV over a form that gives its carrier to the bands. A layer's band edges are calculated apart, in the same functional on a k-mesh, and lined up by the potential at its inner atoms. They are the bulk material's, and lack a thin layer's confinement, though a monolayer's are those of the lone sheet. A crystal's have r²SCAN's shift from spin–orbit coupling, which nothing else has, and a glass's lie in the tails of its bands. Against 10 measured levels of dangling bonds at Si and SiC under SiO₂, HSE06 was 0.58 eV off on average (28% of the gap). That failed our check, as it did no better between like cases than predicting no change. On Si its +1/0 levels were on average 0.31 eV too low (28%), and its 0/−1 levels 0.13 eV too high (12%). On SiC those of a C adatom over a second-layer C, which may not be the measured centre, were 2.01 eV too high (62%). Against 46 measured levels of main-group defects in bulk crystals, placed in the middle of such stacks' channels, HSE06 gave a value for 43, and was 0.13 eV off on average (7% of the gap). That missed our marks, but beat predicting no change between like cases. Against 24 measured levels of transition metals placed likewise, HSE06 was 0.18 eV off on average (13% of the gap). That passed our check. Against 9 measured levels in insulators, which are less surely assigned, HSE06 gave a value for 7, and was 0.54 eV off on average (8% of the insulator's calculated gap), mostly too low. That missed our marks, but beat predicting no change between like cases. Against 36 measured valence offsets at insulators, HSE06 was 0.73 eV off on average (36% of their size), mostly too low. That missed our marks, but beat predicting no change between like cases. HSE06's isotropic hyperfine couplings were a median of 22% from 9 measured ones. That missed our marks, but beat predicting no change between like cases. On SiO₂ on Si(001) (model 3): The disorder of so small a cell leaves a built-in field of about 0.5 V/nm in the film, in HSE06, which shifts its levels with depth."}, {"for": ["+1.5%: a vacancy of O, 2.7 Å into the amorphous SiO₂ from interface 1, stretched Si(001) under SiO₂ (at O204, which was bonded to two Si), from the valence edge of Si"], "about": "Plane-wave PAW DFT, with waves that fade out about a cutoff of 510 eV and end at 561, the one k-point (¼, ¼, ¼) and 0.01 eV of Gaussian smearing. The meta-GGA r²SCAN and the screened hybrid HSE06 each relaxed all the atoms, at a fixed lattice. Each cell is a periodic stack of 200 to 350 atoms or so, and a charge's images are corrected for in a model of layered dielectrics. Each charge has the lowest form that a search found near that site with the charge kept at the defect. Where a level lies outside the stack's gap, one of its charges is only metastable, and may lie several eV over a form that gives its carrier to the bands. A layer's band edges are calculated apart, in the same functional on a k-mesh, and lined up by the potential at its inner atoms. They are the bulk material's, and lack a thin layer's confinement, though a monolayer's are those of the lone sheet. A crystal's have r²SCAN's shift from spin–orbit coupling, which nothing else has, and a glass's lie in the tails of its bands. Against 10 measured levels of dangling bonds at Si and SiC under SiO₂, HSE06 was 0.58 eV off on average (28% of the gap). That failed our check, as it did no better between like cases than predicting no change. On Si its +1/0 levels were on average 0.31 eV too low (28%), and its 0/−1 levels 0.13 eV too high (12%). On SiC those of a C adatom over a second-layer C, which may not be the measured centre, were 2.01 eV too high (62%). Against 46 measured levels of main-group defects in bulk crystals, placed in the middle of such stacks' channels, HSE06 gave a value for 43, and was 0.13 eV off on average (7% of the gap). That missed our marks, but beat predicting no change between like cases. Against 24 measured levels of transition metals placed likewise, HSE06 was 0.18 eV off on average (13% of the gap). That passed our check. Against 9 measured levels in insulators, which are less surely assigned, HSE06 gave a value for 7, and was 0.54 eV off on average (8% of the insulator's calculated gap), mostly too low. That missed our marks, but beat predicting no change between like cases. Against 36 measured valence offsets at insulators, HSE06 was 0.73 eV off on average (36% of their size), mostly too low. That missed our marks, but beat predicting no change between like cases. HSE06's isotropic hyperfine couplings were a median of 22% from 9 measured ones. That missed our marks, but beat predicting no change between like cases. On SiO₂ on stretched Si(001): The disorder of so small a cell leaves a built-in field of about 0.5 V/nm in the film, in HSE06, which shifts its levels with depth."}], "members": [{"member": "0%: a vacancy of O, 2.7 Å into the amorphous SiO₂ from interface 1, Si(001) under SiO₂ (at O204, which was bonded to two Si), from the valence edge of Si", "note": "In HSE06 these two charges are never the lowest together. A cell of twice the area moves HSE06's energy of charge +2 by +0.19 eV, so the values aren't converged to better than that.", "HSE06": 0.04, "HISS": 0.08, "r²SCAN": -0.07}, {"member": "+1.5%: a vacancy of O, 2.7 Å into the amorphous SiO₂ from interface 1, stretched Si(001) under SiO₂ (at O204, which was bonded to two Si), from the valence edge of Si", "note": "In HSE06 these two charges are never the lowest together. In charge +1 the atoms ended in different forms in HSE06 and r²SCAN, so part of their difference is one of structure. A cell of twice the area moves HSE06's energy of charge +2 by +0.17 eV, so the values aren't converged to better than that.", "HSE06": -0.1, "HISS": -0.06, "TASK": -0.33}]}, {"quantity": "the level +2/0, in eV over the valence edge that each member names", "methods_and_checks": [{"for": ["0%: a vacancy of O, 2.7 Å into the amorphous SiO₂ from interface 1, Si(001) under SiO₂ (at O204, which was bonded to two Si), from the valence edge of Si"], "about": "Plane-wave PAW DFT, with waves that fade out about a cutoff of 510 eV and end at 561, the one k-point (¼, ¼, ¼) and 0.01 eV of Gaussian smearing. The meta-GGA r²SCAN and the screened hybrid HSE06 each relaxed all the atoms, at a fixed lattice. Each cell is a periodic stack of 200 to 350 atoms or so, and a charge's images are corrected for in a model of layered dielectrics. Each charge has the lowest form that a search found near that site with the charge kept at the defect. Where a level lies outside the stack's gap, one of its charges is only metastable, and may lie several eV over a form that gives its carrier to the bands. A layer's band edges are calculated apart, in the same functional on a k-mesh, and lined up by the potential at its inner atoms. They are the bulk material's, and lack a thin layer's confinement, though a monolayer's are those of the lone sheet. A crystal's have r²SCAN's shift from spin–orbit coupling, which nothing else has, and a glass's lie in the tails of its bands. Against 10 measured levels of dangling bonds at Si and SiC under SiO₂, HSE06 was 0.58 eV off on average (28% of the gap). That failed our check, as it did no better between like cases than predicting no change. On Si its +1/0 levels were on average 0.31 eV too low (28%), and its 0/−1 levels 0.13 eV too high (12%). On SiC those of a C adatom over a second-layer C, which may not be the measured centre, were 2.01 eV too high (62%). Against 46 measured levels of main-group defects in bulk crystals, placed in the middle of such stacks' channels, HSE06 gave a value for 43, and was 0.13 eV off on average (7% of the gap). That missed our marks, but beat predicting no change between like cases. Against 24 measured levels of transition metals placed likewise, HSE06 was 0.18 eV off on average (13% of the gap). That passed our check. Against 9 measured levels in insulators, which are less surely assigned, HSE06 gave a value for 7, and was 0.54 eV off on average (8% of the insulator's calculated gap), mostly too low. That missed our marks, but beat predicting no change between like cases. Against 36 measured valence offsets at insulators, HSE06 was 0.73 eV off on average (36% of their size), mostly too low. That missed our marks, but beat predicting no change between like cases. HSE06's isotropic hyperfine couplings were a median of 22% from 9 measured ones. That missed our marks, but beat predicting no change between like cases. On SiO₂ on Si(001) (model 3): The disorder of so small a cell leaves a built-in field of about 0.5 V/nm in the film, in HSE06, which shifts its levels with depth."}, {"for": ["+1.5%: a vacancy of O, 2.7 Å into the amorphous SiO₂ from interface 1, stretched Si(001) under SiO₂ (at O204, which was bonded to two Si), from the valence edge of Si"], "about": "Plane-wave PAW DFT, with waves that fade out about a cutoff of 510 eV and end at 561, the one k-point (¼, ¼, ¼) and 0.01 eV of Gaussian smearing. The meta-GGA r²SCAN and the screened hybrid HSE06 each relaxed all the atoms, at a fixed lattice. Each cell is a periodic stack of 200 to 350 atoms or so, and a charge's images are corrected for in a model of layered dielectrics. Each charge has the lowest form that a search found near that site with the charge kept at the defect. Where a level lies outside the stack's gap, one of its charges is only metastable, and may lie several eV over a form that gives its carrier to the bands. A layer's band edges are calculated apart, in the same functional on a k-mesh, and lined up by the potential at its inner atoms. They are the bulk material's, and lack a thin layer's confinement, though a monolayer's are those of the lone sheet. A crystal's have r²SCAN's shift from spin–orbit coupling, which nothing else has, and a glass's lie in the tails of its bands. Against 10 measured levels of dangling bonds at Si and SiC under SiO₂, HSE06 was 0.58 eV off on average (28% of the gap). That failed our check, as it did no better between like cases than predicting no change. On Si its +1/0 levels were on average 0.31 eV too low (28%), and its 0/−1 levels 0.13 eV too high (12%). On SiC those of a C adatom over a second-layer C, which may not be the measured centre, were 2.01 eV too high (62%). Against 46 measured levels of main-group defects in bulk crystals, placed in the middle of such stacks' channels, HSE06 gave a value for 43, and was 0.13 eV off on average (7% of the gap). That missed our marks, but beat predicting no change between like cases. Against 24 measured levels of transition metals placed likewise, HSE06 was 0.18 eV off on average (13% of the gap). That passed our check. Against 9 measured levels in insulators, which are less surely assigned, HSE06 gave a value for 7, and was 0.54 eV off on average (8% of the insulator's calculated gap), mostly too low. That missed our marks, but beat predicting no change between like cases. Against 36 measured valence offsets at insulators, HSE06 was 0.73 eV off on average (36% of their size), mostly too low. That missed our marks, but beat predicting no change between like cases. HSE06's isotropic hyperfine couplings were a median of 22% from 9 measured ones. That missed our marks, but beat predicting no change between like cases. On SiO₂ on stretched Si(001): The disorder of so small a cell leaves a built-in field of about 0.5 V/nm in the film, in HSE06, which shifts its levels with depth."}], "members": [{"member": "0%: a vacancy of O, 2.7 Å into the amorphous SiO₂ from interface 1, Si(001) under SiO₂ (at O204, which was bonded to two Si), from the valence edge of Si", "note": "A cell of twice the area moves HSE06's energy of charge +2 by +0.19 eV, so the values aren't converged to better than that.", "HSE06": -1.59, "HISS": -1.54, "TASK": -1.96}, {"member": "+1.5%: a vacancy of O, 2.7 Å into the amorphous SiO₂ from interface 1, stretched Si(001) under SiO₂ (at O204, which was bonded to two Si), from the valence edge of Si", "note": "In charge +1 the atoms ended in different forms in HSE06 and r²SCAN, so part of their difference is one of structure. A cell of twice the area moves HSE06's energy of charge +2 by +0.17 eV, so the values aren't converged to better than that.", "HSE06": -1.59, "HISS": -1.54, "TASK": -1.99, "r²SCAN": -1.78}]}, {"quantity": "the level +1/0, in eV over the valence edge that each member names", "methods_and_checks": [{"for": ["0%: a vacancy of O, 2.7 Å into the amorphous SiO₂ from interface 1, Si(001) under SiO₂ (at O204, which was bonded to two Si), from the valence edge of Si"], "about": "Plane-wave PAW DFT, with waves that fade out about a cutoff of 510 eV and end at 561, the one k-point (¼, ¼, ¼) and 0.01 eV of Gaussian smearing. The meta-GGA r²SCAN and the screened hybrid HSE06 each relaxed all the atoms, at a fixed lattice. Each cell is a periodic stack of 200 to 350 atoms or so, and a charge's images are corrected for in a model of layered dielectrics. Each charge has the lowest form that a search found near that site with the charge kept at the defect. Where a level lies outside the stack's gap, one of its charges is only metastable, and may lie several eV over a form that gives its carrier to the bands. A layer's band edges are calculated apart, in the same functional on a k-mesh, and lined up by the potential at its inner atoms. They are the bulk material's, and lack a thin layer's confinement, though a monolayer's are those of the lone sheet. A crystal's have r²SCAN's shift from spin–orbit coupling, which nothing else has, and a glass's lie in the tails of its bands. Against 10 measured levels of dangling bonds at Si and SiC under SiO₂, HSE06 was 0.58 eV off on average (28% of the gap). That failed our check, as it did no better between like cases than predicting no change. On Si its +1/0 levels were on average 0.31 eV too low (28%), and its 0/−1 levels 0.13 eV too high (12%). On SiC those of a C adatom over a second-layer C, which may not be the measured centre, were 2.01 eV too high (62%). Against 46 measured levels of main-group defects in bulk crystals, placed in the middle of such stacks' channels, HSE06 gave a value for 43, and was 0.13 eV off on average (7% of the gap). That missed our marks, but beat predicting no change between like cases. Against 24 measured levels of transition metals placed likewise, HSE06 was 0.18 eV off on average (13% of the gap). That passed our check. Against 9 measured levels in insulators, which are less surely assigned, HSE06 gave a value for 7, and was 0.54 eV off on average (8% of the insulator's calculated gap), mostly too low. That missed our marks, but beat predicting no change between like cases. Against 36 measured valence offsets at insulators, HSE06 was 0.73 eV off on average (36% of their size), mostly too low. That missed our marks, but beat predicting no change between like cases. HSE06's isotropic hyperfine couplings were a median of 22% from 9 measured ones. That missed our marks, but beat predicting no change between like cases. On SiO₂ on Si(001) (model 3): The disorder of so small a cell leaves a built-in field of about 0.5 V/nm in the film, in HSE06, which shifts its levels with depth."}, {"for": ["+1.5%: a vacancy of O, 2.7 Å into the amorphous SiO₂ from interface 1, stretched Si(001) under SiO₂ (at O204, which was bonded to two Si), from the valence edge of Si"], "about": "Plane-wave PAW DFT, with waves that fade out about a cutoff of 510 eV and end at 561, the one k-point (¼, ¼, ¼) and 0.01 eV of Gaussian smearing. The meta-GGA r²SCAN and the screened hybrid HSE06 each relaxed all the atoms, at a fixed lattice. Each cell is a periodic stack of 200 to 350 atoms or so, and a charge's images are corrected for in a model of layered dielectrics. Each charge has the lowest form that a search found near that site with the charge kept at the defect. Where a level lies outside the stack's gap, one of its charges is only metastable, and may lie several eV over a form that gives its carrier to the bands. A layer's band edges are calculated apart, in the same functional on a k-mesh, and lined up by the potential at its inner atoms. They are the bulk material's, and lack a thin layer's confinement, though a monolayer's are those of the lone sheet. A crystal's have r²SCAN's shift from spin–orbit coupling, which nothing else has, and a glass's lie in the tails of its bands. Against 10 measured levels of dangling bonds at Si and SiC under SiO₂, HSE06 was 0.58 eV off on average (28% of the gap). That failed our check, as it did no better between like cases than predicting no change. On Si its +1/0 levels were on average 0.31 eV too low (28%), and its 0/−1 levels 0.13 eV too high (12%). On SiC those of a C adatom over a second-layer C, which may not be the measured centre, were 2.01 eV too high (62%). Against 46 measured levels of main-group defects in bulk crystals, placed in the middle of such stacks' channels, HSE06 gave a value for 43, and was 0.13 eV off on average (7% of the gap). That missed our marks, but beat predicting no change between like cases. Against 24 measured levels of transition metals placed likewise, HSE06 was 0.18 eV off on average (13% of the gap). That passed our check. Against 9 measured levels in insulators, which are less surely assigned, HSE06 gave a value for 7, and was 0.54 eV off on average (8% of the insulator's calculated gap), mostly too low. That missed our marks, but beat predicting no change between like cases. Against 36 measured valence offsets at insulators, HSE06 was 0.73 eV off on average (36% of their size), mostly too low. That missed our marks, but beat predicting no change between like cases. HSE06's isotropic hyperfine couplings were a median of 22% from 9 measured ones. That missed our marks, but beat predicting no change between like cases. On SiO₂ on stretched Si(001): The disorder of so small a cell leaves a built-in field of about 0.5 V/nm in the film, in HSE06, which shifts its levels with depth."}], "members": [{"member": "0%: a vacancy of O, 2.7 Å into the amorphous SiO₂ from interface 1, Si(001) under SiO₂ (at O204, which was bonded to two Si), from the valence edge of Si", "note": "In HSE06 these two charges are never the lowest together. A cell of twice the area moves HSE06's energy of charge +2 by +0.19 eV, so the values aren't converged to better than that.", "HSE06": -3.21, "HISS": -3.16, "TASK": -3.76, "r²SCAN": -3.47}, {"member": "+1.5%: a vacancy of O, 2.7 Å into the amorphous SiO₂ from interface 1, stretched Si(001) under SiO₂ (at O204, which was bonded to two Si), from the valence edge of Si", "note": "In HSE06 these two charges are never the lowest together. In charge +1 the atoms ended in different forms in HSE06 and r²SCAN, so part of their difference is one of structure. A cell of twice the area moves HSE06's energy of charge +2 by +0.17 eV, so the values aren't converged to better than that.", "HSE06": -3.08, "HISS": -3.02, "TASK": -3.65, "r²SCAN": -2.84}], "agreement": {"margin": 0.05, "HISS against HSE06": {"on_each_member's_sign": {"agree": 2, "disagree": 0}, "on_each_pair's_order": {"agree": 1, "disagree": 0}, "mean_difference": 0.055, "mean_absolute_difference_as_percent_of_the_mean_size": 1.7, "mean_absolute_difference_in_changes_between_members_as_percent_of_their_mean_size": 7.7}, "TASK against HSE06": {"on_each_member's_sign": {"agree": 2, "disagree": 0}, "on_each_pair's_order": {"agree": 1, "disagree": 0}, "mean_difference": -0.56, "mean_absolute_difference_as_percent_of_the_mean_size": 17.8, "mean_absolute_difference_in_changes_between_members_as_percent_of_their_mean_size": 15.4}, "r²SCAN against HSE06": {"on_each_member's_sign": {"agree": 2, "disagree": 0}, "on_each_pair's_order": {"agree": 1, "disagree": 0}, "mean_difference": -0.01, "mean_absolute_difference_as_percent_of_the_mean_size": 7.9, "mean_absolute_difference_in_changes_between_members_as_percent_of_their_mean_size": 384.6}}}, {"quantity": "the formation energy of charge +2, in eV, with atoms exchanged with their elements and the Fermi level at the valence edge that each member names", "methods_and_checks": [{"for": ["0%: a vacancy of O, 2.7 Å into the amorphous SiO₂ from interface 1, Si(001) under SiO₂ (at O204, which was bonded to two Si), from the valence edge of Si"], "about": "Plane-wave PAW DFT, with waves that fade out about a cutoff of 510 eV and end at 561, the one k-point (¼, ¼, ¼) and 0.01 eV of Gaussian smearing. The meta-GGA r²SCAN and the screened hybrid HSE06 each relaxed all the atoms, at a fixed lattice. Each cell is a periodic stack of 200 to 350 atoms or so, and a charge's images are corrected for in a model of layered dielectrics. Each charge has the lowest form that a search found near that site with the charge kept at the defect. Where a level lies outside the stack's gap, one of its charges is only metastable, and may lie several eV over a form that gives its carrier to the bands. A layer's band edges are calculated apart, in the same functional on a k-mesh, and lined up by the potential at its inner atoms. They are the bulk material's, and lack a thin layer's confinement, though a monolayer's are those of the lone sheet. A crystal's have r²SCAN's shift from spin–orbit coupling, which nothing else has, and a glass's lie in the tails of its bands. Against 10 measured levels of dangling bonds at Si and SiC under SiO₂, HSE06 was 0.58 eV off on average (28% of the gap). That failed our check, as it did no better between like cases than predicting no change. On Si its +1/0 levels were on average 0.31 eV too low (28%), and its 0/−1 levels 0.13 eV too high (12%). On SiC those of a C adatom over a second-layer C, which may not be the measured centre, were 2.01 eV too high (62%). Against 46 measured levels of main-group defects in bulk crystals, placed in the middle of such stacks' channels, HSE06 gave a value for 43, and was 0.13 eV off on average (7% of the gap). That missed our marks, but beat predicting no change between like cases. Against 24 measured levels of transition metals placed likewise, HSE06 was 0.18 eV off on average (13% of the gap). That passed our check. Against 9 measured levels in insulators, which are less surely assigned, HSE06 gave a value for 7, and was 0.54 eV off on average (8% of the insulator's calculated gap), mostly too low. That missed our marks, but beat predicting no change between like cases. Against 36 measured valence offsets at insulators, HSE06 was 0.73 eV off on average (36% of their size), mostly too low. That missed our marks, but beat predicting no change between like cases. HSE06's isotropic hyperfine couplings were a median of 22% from 9 measured ones. That missed our marks, but beat predicting no change between like cases. On SiO₂ on Si(001) (model 3): The disorder of so small a cell leaves a built-in field of about 0.5 V/nm in the film, in HSE06, which shifts its levels with depth."}, {"for": ["+1.5%: a vacancy of O, 2.7 Å into the amorphous SiO₂ from interface 1, stretched Si(001) under SiO₂ (at O204, which was bonded to two Si), from the valence edge of Si"], "about": "Plane-wave PAW DFT, with waves that fade out about a cutoff of 510 eV and end at 561, the one k-point (¼, ¼, ¼) and 0.01 eV of Gaussian smearing. The meta-GGA r²SCAN and the screened hybrid HSE06 each relaxed all the atoms, at a fixed lattice. Each cell is a periodic stack of 200 to 350 atoms or so, and a charge's images are corrected for in a model of layered dielectrics. Each charge has the lowest form that a search found near that site with the charge kept at the defect. Where a level lies outside the stack's gap, one of its charges is only metastable, and may lie several eV over a form that gives its carrier to the bands. A layer's band edges are calculated apart, in the same functional on a k-mesh, and lined up by the potential at its inner atoms. They are the bulk material's, and lack a thin layer's confinement, though a monolayer's are those of the lone sheet. A crystal's have r²SCAN's shift from spin–orbit coupling, which nothing else has, and a glass's lie in the tails of its bands. Against 10 measured levels of dangling bonds at Si and SiC under SiO₂, HSE06 was 0.58 eV off on average (28% of the gap). That failed our check, as it did no better between like cases than predicting no change. On Si its +1/0 levels were on average 0.31 eV too low (28%), and its 0/−1 levels 0.13 eV too high (12%). On SiC those of a C adatom over a second-layer C, which may not be the measured centre, were 2.01 eV too high (62%). Against 46 measured levels of main-group defects in bulk crystals, placed in the middle of such stacks' channels, HSE06 gave a value for 43, and was 0.13 eV off on average (7% of the gap). That missed our marks, but beat predicting no change between like cases. Against 24 measured levels of transition metals placed likewise, HSE06 was 0.18 eV off on average (13% of the gap). That passed our check. Against 9 measured levels in insulators, which are less surely assigned, HSE06 gave a value for 7, and was 0.54 eV off on average (8% of the insulator's calculated gap), mostly too low. That missed our marks, but beat predicting no change between like cases. Against 36 measured valence offsets at insulators, HSE06 was 0.73 eV off on average (36% of their size), mostly too low. That missed our marks, but beat predicting no change between like cases. HSE06's isotropic hyperfine couplings were a median of 22% from 9 measured ones. That missed our marks, but beat predicting no change between like cases. On SiO₂ on stretched Si(001): The disorder of so small a cell leaves a built-in field of about 0.5 V/nm in the film, in HSE06, which shifts its levels with depth."}], "members": [{"member": "0%: a vacancy of O, 2.7 Å into the amorphous SiO₂ from interface 1, Si(001) under SiO₂ (at O204, which was bonded to two Si), from the valence edge of Si", "note": "A cell of twice the area moves HSE06's energy of charge +2 by +0.19 eV, so the values aren't converged to better than that.", "HSE06": 8.64, "HISS": 8.97, "r²SCAN": 9.15}, {"member": "+1.5%: a vacancy of O, 2.7 Å into the amorphous SiO₂ from interface 1, stretched Si(001) under SiO₂ (at O204, which was bonded to two Si), from the valence edge of Si", "note": "In charge +1 the atoms ended in different forms in HSE06 and r²SCAN, so part of their difference is one of structure. A cell of twice the area moves HSE06's energy of charge +2 by +0.17 eV, so the values aren't converged to better than that.", "HSE06": 8.73, "HISS": 9.05, "r²SCAN": 9.26}], "agreement": {"margin": 0.05, "all methods": {"on_each_member's_sign": {"agree": 2, "disagree": 0}, "on_each_pair's_order": {"agree": 1, "disagree": 0}}, "HISS against HSE06": {"on_each_member's_sign": {"agree": 2, "disagree": 0}, "on_each_pair's_order": {"agree": 1, "disagree": 0}, "mean_difference": 0.325, "mean_absolute_difference_as_percent_of_the_mean_size": 3.7, "mean_absolute_difference_in_changes_between_members_as_percent_of_their_mean_size": 11.1}, "r²SCAN against HSE06": {"on_each_member's_sign": {"agree": 2, "disagree": 0}, "on_each_pair's_order": {"agree": 1, "disagree": 0}, "mean_difference": 0.52, "mean_absolute_difference_as_percent_of_the_mean_size": 6.0, "mean_absolute_difference_in_changes_between_members_as_percent_of_their_mean_size": 22.2}}}, {"quantity": "the formation energy of charge +1, in eV, with atoms exchanged with their elements and the Fermi level at the valence edge that each member names", "methods_and_checks": [{"for": ["0%: a vacancy of O, 2.7 Å into the amorphous SiO₂ from interface 1, Si(001) under SiO₂ (at O204, which was bonded to two Si), from the valence edge of Si"], "about": "Plane-wave PAW DFT, with waves that fade out about a cutoff of 510 eV and end at 561, the one k-point (¼, ¼, ¼) and 0.01 eV of Gaussian smearing. The meta-GGA r²SCAN and the screened hybrid HSE06 each relaxed all the atoms, at a fixed lattice. Each cell is a periodic stack of 200 to 350 atoms or so, and a charge's images are corrected for in a model of layered dielectrics. Each charge has the lowest form that a search found near that site with the charge kept at the defect. Where a level lies outside the stack's gap, one of its charges is only metastable, and may lie several eV over a form that gives its carrier to the bands. A layer's band edges are calculated apart, in the same functional on a k-mesh, and lined up by the potential at its inner atoms. They are the bulk material's, and lack a thin layer's confinement, though a monolayer's are those of the lone sheet. A crystal's have r²SCAN's shift from spin–orbit coupling, which nothing else has, and a glass's lie in the tails of its bands. Against 10 measured levels of dangling bonds at Si and SiC under SiO₂, HSE06 was 0.58 eV off on average (28% of the gap). That failed our check, as it did no better between like cases than predicting no change. On Si its +1/0 levels were on average 0.31 eV too low (28%), and its 0/−1 levels 0.13 eV too high (12%). On SiC those of a C adatom over a second-layer C, which may not be the measured centre, were 2.01 eV too high (62%). Against 46 measured levels of main-group defects in bulk crystals, placed in the middle of such stacks' channels, HSE06 gave a value for 43, and was 0.13 eV off on average (7% of the gap). That missed our marks, but beat predicting no change between like cases. Against 24 measured levels of transition metals placed likewise, HSE06 was 0.18 eV off on average (13% of the gap). That passed our check. Against 9 measured levels in insulators, which are less surely assigned, HSE06 gave a value for 7, and was 0.54 eV off on average (8% of the insulator's calculated gap), mostly too low. That missed our marks, but beat predicting no change between like cases. Against 36 measured valence offsets at insulators, HSE06 was 0.73 eV off on average (36% of their size), mostly too low. That missed our marks, but beat predicting no change between like cases. HSE06's isotropic hyperfine couplings were a median of 22% from 9 measured ones. That missed our marks, but beat predicting no change between like cases. On SiO₂ on Si(001) (model 3): The disorder of so small a cell leaves a built-in field of about 0.5 V/nm in the film, in HSE06, which shifts its levels with depth."}, {"for": ["+1.5%: a vacancy of O, 2.7 Å into the amorphous SiO₂ from interface 1, stretched Si(001) under SiO₂ (at O204, which was bonded to two Si), from the valence edge of Si"], "about": "Plane-wave PAW DFT, with waves that fade out about a cutoff of 510 eV and end at 561, the one k-point (¼, ¼, ¼) and 0.01 eV of Gaussian smearing. The meta-GGA r²SCAN and the screened hybrid HSE06 each relaxed all the atoms, at a fixed lattice. Each cell is a periodic stack of 200 to 350 atoms or so, and a charge's images are corrected for in a model of layered dielectrics. Each charge has the lowest form that a search found near that site with the charge kept at the defect. Where a level lies outside the stack's gap, one of its charges is only metastable, and may lie several eV over a form that gives its carrier to the bands. A layer's band edges are calculated apart, in the same functional on a k-mesh, and lined up by the potential at its inner atoms. They are the bulk material's, and lack a thin layer's confinement, though a monolayer's are those of the lone sheet. A crystal's have r²SCAN's shift from spin–orbit coupling, which nothing else has, and a glass's lie in the tails of its bands. Against 10 measured levels of dangling bonds at Si and SiC under SiO₂, HSE06 was 0.58 eV off on average (28% of the gap). That failed our check, as it did no better between like cases than predicting no change. On Si its +1/0 levels were on average 0.31 eV too low (28%), and its 0/−1 levels 0.13 eV too high (12%). On SiC those of a C adatom over a second-layer C, which may not be the measured centre, were 2.01 eV too high (62%). Against 46 measured levels of main-group defects in bulk crystals, placed in the middle of such stacks' channels, HSE06 gave a value for 43, and was 0.13 eV off on average (7% of the gap). That missed our marks, but beat predicting no change between like cases. Against 24 measured levels of transition metals placed likewise, HSE06 was 0.18 eV off on average (13% of the gap). That passed our check. Against 9 measured levels in insulators, which are less surely assigned, HSE06 gave a value for 7, and was 0.54 eV off on average (8% of the insulator's calculated gap), mostly too low. That missed our marks, but beat predicting no change between like cases. Against 36 measured valence offsets at insulators, HSE06 was 0.73 eV off on average (36% of their size), mostly too low. That missed our marks, but beat predicting no change between like cases. HSE06's isotropic hyperfine couplings were a median of 22% from 9 measured ones. That missed our marks, but beat predicting no change between like cases. On SiO₂ on stretched Si(001): The disorder of so small a cell leaves a built-in field of about 0.5 V/nm in the film, in HSE06, which shifts its levels with depth."}], "members": [{"member": "0%: a vacancy of O, 2.7 Å into the amorphous SiO₂ from interface 1, Si(001) under SiO₂ (at O204, which was bonded to two Si), from the valence edge of Si", "note": "A cell of twice the area moves HSE06's energy of charge +2 by +0.19 eV, so the values aren't converged to better than that.", "HSE06": 8.67, "HISS": 9.05, "r²SCAN": 9.08}, {"member": "+1.5%: a vacancy of O, 2.7 Å into the amorphous SiO₂ from interface 1, stretched Si(001) under SiO₂ (at O204, which was bonded to two Si), from the valence edge of Si", "note": "In charge +1 the atoms ended in different forms in HSE06 and r²SCAN, so part of their difference is one of structure. A cell of twice the area moves HSE06's energy of charge +2 by +0.17 eV, so the values aren't converged to better than that.", "HSE06": 8.63, "HISS": 8.99, "r²SCAN": 8.55}], "agreement": {"margin": 0.05, "all methods": {"on_each_member's_sign": {"agree": 2, "disagree": 0}, "on_each_pair's_order": {"agree": 0, "disagree": 0, "too_close_to_tell": 1}}, "HISS against HSE06": {"on_each_member's_sign": {"agree": 2, "disagree": 0}, "on_each_pair's_order": {"agree": 0, "disagree": 0, "too_close_to_tell": 1}, "mean_difference": 0.37, "mean_absolute_difference_as_percent_of_the_mean_size": 4.3, "mean_absolute_difference_in_changes_between_members_as_percent_of_their_mean_size": null}, "r²SCAN against HSE06": {"on_each_member's_sign": {"agree": 2, "disagree": 0}, "on_each_pair's_order": {"agree": 0, "disagree": 0, "too_close_to_tell": 1}, "mean_difference": 0.165, "mean_absolute_difference_as_percent_of_the_mean_size": 2.8, "mean_absolute_difference_in_changes_between_members_as_percent_of_their_mean_size": null}}}]}